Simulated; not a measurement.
{"material": "amorphous HfAl₂O₅", "defect": "interstitial Al", "method": "These results are calculated by density functional theory, in the hybrid HSE06 unless a key names another functional. The film is modelled by 6 periodic cells, with no surface, which were chosen from 8 for a low energy and a wide gap. First the learned potential PET-MAD-S 1.6 quenched them from the melt at about 70 K/ps, with springs to keep hot anions from pairing. r²SCAN then aged each by keeping whichever of over 100 local disturbances lowered it, and r²SCAN+rVV10 relaxed it to zero stress. Plain r²SCAN then relaxed its atoms once more. Each site is a random hollow of a cell. The film only relaxes about the defect, and isn't melted or annealed with it. The search can move the defect by a bond or more, and to another place at each charge. Our plane-wave PAW DFT code relaxed each charge at fixed volume and spin, first in r²SCAN (500 eV) from distorted starts and from the neighbouring charges' structures, and then in HSE06 (450 eV) from the best of those, at the k-point (¼, ¼, ¼), with Γ too for the band edges. Spin–orbit coupling and zero-point motion are left out. Charged cells have Kumagai and Oba's correction, and vertical levels that of Gake et al., both in our own code, with the film's dielectric constants from perturbation theory in r²SCAN, at Γ in one to three of its cells.", "known_error": "In our tests, mostly on vacancies, H and main-group guests in oxides and nitrides, a site's thermodynamic level in HSE06 moved by 0.05 eV in VASP at the same structures (root mean square), by 0.2 in a cell four times as large, and by 0.2 with 60% more starts, which moved a mean of six sites by 0.1. Most hardly moved, and a few by 1 eV or more. Those starts moved HSE06's vertical levels by 0.4 eV, and formation energies in both HSE06 and r²SCAN by 0.2, apart from two sites in Si₃N₄. Where we compared them, HSE06's gaps of such cells lay from about 1.5 eV under measured ones (SiO₂ and AlN) to about 1 over (Nb₂O₅), so whether a level near an edge is in a real film's gap isn't settled.", "check_against_measurements": "In HSE06, eleven vertical levels in amorphous oxides were 0.9 eV from measured absorption, photoemission and detrapping energies (root mean square), which misses our bar of 0.6, though an absorption also has the attraction that these leave out. The error in a change was 1.2 eV, against 2.1 for predicting none. HSE06's thermodynamic levels in two silicate glasses failed against redox potentials in melts: under 80% of pairs were in order, and changes were worse than predicting none. A melt compensates each charge and these cells don't, and the errors follow the defect's charge, by about 1 eV for each unit.", "definitions": "A level is the Fermi level at which two relaxed charges are equal in energy, whatever barrier lies between them. A vertical level keeps the atoms of its first charge, and has no attraction between electron and hole. Each method's edges are its own highest filled and lowest empty levels of the same cell with nothing added. They can be tail states, and they and the film's own traps can lie on the miscoordinated atoms that a fast quench leaves. U is the level at which a charge gains an electron less that at which it loses one. It is given only at sites where every carrier is on or beside the defect, so its mean needn't be the difference of the mean levels. A carrier counts as spread if under about half of it lies in a sphere of 15 atoms' volume. So small a cell can't hold a shallow, hydrogen-like state. A state with no unpaired electron is spin-restricted. Each method has its own state of each charge, which is the lowest that it found, except that one with a spread carrier has to be 0.7 eV lower to count, and one with a carrier trapped elsewhere 0.5 eV. Charges that weren't tried can be lower, as the film itself can trap further carriers. A bond is any contact within 0.45 Å of the covalent radii's sum that no third atom bridges at over 80°. Formation energies have the Fermi level at the method's own valence edge, and exchange atoms with fcc Al. They leave out what the glass itself gained, where undoing the defect shows a gain. An atom's spin or share is that in its Voronoi cell.", "charges_tried": ["+3", "+2", "+1"], "site": "3 of 6", "place_angstrom": [8.38, 5.93, 3.11], "the_host_cells_atoms_by_number_of_bonds_in_r2scan": {"Al": {"4": 9, "5": 15, "6": 4}, "Hf": {"6": 4, "7": 8, "8": 2}, "O": {"2": 1, "3": 47, "4": 22}}, "structure_before_relaxing_made_from_the_r2scan_host": {"lattice_angstrom": [[10.481, 0.263, -0.038], [0.264, 10.59, -0.136], [-0.039, -0.135, 10.837]], "positions_angstrom": {"Al1": [2.54, 3.18, 4.39], "Al2": [7.61, 3.88, 3.61], "Al3": [4.09, 4.8, 6.17], "Al4": [2.14, 8.14, 10.09], "Al5": [4.67, 5.15, 3.28], "Al6": [9.76, 1.92, 10.57], "Al7": [1.59, 0.49, 8.94], "Al8": [3.72, 10.26, 3.5], "Al9": [9.7, 6.68, 6.04], "Al10": [6.31, 9.16, 2.06], "Al11": [3.95, 3.42, 10.56], "Al12": [9.69, 4.06, 1.84], "Al13": [10.24, 7.91, 8.89], "Al14": [7.59, 6.3, 1.47], "Al15": [4.96, 1.39, 8.42], "Al16": [0.6, 8.87, 3.81], "Al17": [2.54, 2.82, 7.79], "Al18": [7.03, 5.8, 5.54], "Al19": [2.71, 5.88, 8.88], "Al20": [3.35, 7.82, 2.44], "Al21": [9.65, 8.5, 0.91], "Al22": [8.26, 8.24, 3.76], "Al23": [1.1, 8.61, 6.72], "Al24": [0.82, 0.79, 4.53], "Al25": [1.73, 5.48, 1.15], "Al26": [1.81, 6.0, 4.28], "Al27": [3.59, 10.35, 6.35], "Al28": [10.05, 3.88, 5.13], "Hf29": [7.59, 8.49, 7.12], "Hf30": [4.67, 6.72, 10.85], "Hf31": [1.92, 1.95, 1.38], "Hf32": [9.55, 1.03, 7.12], "Hf33": [7.17, 3.52, 10.49], "Hf34": [4.58, 7.74, 7.24], "Hf35": [7.5, 0.05, 9.79], "Hf36": [8.48, 0.85, 2.29], "Hf37": [7.74, 6.49, 9.3], "Hf38": [5.11, 1.92, 2.23], "Hf39": [4.42, 10.18, 0.06], "Hf40": [10.28, 4.29, 8.42], "Hf41": [7.05, 3.12, 7.06], "Hf42": [6.4, 0.3, 5.38], "O43": [5.92, 7.19, 5.9], "O44": [7.96, 4.56, 1.71], "O45": [9.86, 8.2, 7.03], "O46": [2.31, 8.97, 3.36], "O47": [3.54, 5.99, 7.27], "O48": [9.78, 6.16, 9.02], "O49": [5.51, 3.45, 0.78], "O50": [1.46, 7.47, 8.39], "O51": [1.8, 4.37, 8.51], "O52": [10.19, 2.38, 1.48], "O53": [0.83, 7.2, 5.14], "O54": [5.82, 8.59, 0.39], "O55": [3.98, 3.45, 3.28], "O56": [5.61, 10.54, 9.31], "O57": [8.08, 6.46, 7.06], "O58": [5.83, 0.27, 1.38], "O59": [9.23, 0.88, 9.25], "O60": [10.29, 5.06, 6.48], "O61": [0.83, 10.07, 7.77], "O62": [8.57, 6.69, 4.64], "O63": [2.51, 3.87, 0.84], "O64": [0.13, 5.12, 1.5], "O65": [9.0, 2.91, 7.6], "O66": [8.76, 10.03, 0.68], "O67": [7.3, 4.57, 8.74], "O68": [1.02, 1.2, 10.51], "O69": [7.99, 1.82, 0.42], "O70": [9.35, 3.62, 10.21], "O71": [10.23, 0.31, 3.19], "O72": [5.78, 4.56, 6.37], "O73": [2.15, 6.3, 10.61], "O74": [7.14, 7.6, 2.54], "O75": [0.38, 8.28, 10.57], "O76": [5.58, 1.7, 6.75], "O77": [7.02, 2.29, 3.01], "O78": [7.91, 10.47, 7.52], "O79": [7.94, 1.5, 5.73], "O80": [4.77, 8.89, 3.0], "O81": [2.9, 8.75, 6.54], "O82": [3.98, 2.82, 8.86], "O83": [4.47, 6.33, 1.99], "O84": [0.94, 2.09, 8.15], "O85": [2.09, 6.49, 2.61], "O86": [7.81, 9.14, 5.25], "O87": [3.59, 5.64, 4.64], "O88": [0.47, 9.8, 5.34], "O89": [3.74, 1.65, 11.16], "O90": [6.23, 7.64, 8.49], "O91": [0.09, 1.95, 5.62], "O92": [8.02, 4.15, 5.43], "O93": [2.73, 9.84, 9.73], "O94": [4.16, 5.06, 9.86], "O95": [9.83, 8.37, 2.75], "O96": [8.5, 8.55, 9.11], "O97": [3.12, 0.86, 7.83], "O98": [5.28, 9.72, 6.41], "O99": [4.96, 0.77, 4.01], "O100": [6.61, 2.11, 9.07], "O101": [3.21, 0.46, 2.07], "O102": [6.57, 5.88, 0.04], "O103": [3.09, 3.32, 6.12], "O104": [1.64, 2.03, 3.42], "O105": [3.3, 8.44, 0.77], "O106": [1.22, 4.37, 4.44], "O107": [2.6, 0.41, 5.05], "O108": [7.59, 10.04, 3.11], "O109": [8.67, 7.14, 0.4], "O110": [3.78, 7.56, 9.22], "O111": [6.33, 5.11, 3.8], "O112": [9.38, 3.67, 3.52], "Al113": [8.38, 5.93, 3.11]}}, "gap_in_hse06_ev": 5.73, "gap_in_r2scan_ev": 4.53, "levels": [{"charges": "+3/+2", "above_valence_edge_in_hse06_ev": 4.88, "below_conduction_edge_in_hse06_ev": 0.85, "above_valence_edge_in_r2scan_ev": 4.08}, {"charges": "+2/+1", "above_valence_edge_in_hse06_ev": 3.69, "below_conduction_edge_in_hse06_ev": 2.04, "above_valence_edge_in_r2scan_ev": 2.96}, {"charges": "+3/+1", "above_valence_edge_in_hse06_ev": 4.28, "below_conduction_edge_in_hse06_ev": 1.45, "above_valence_edge_in_r2scan_ev": 3.52}], "vertical_levels": [{"from_charge": "+2", "to_charge": "+3", "above_valence_edge_in_hse06_ev": 1.6, "below_conduction_edge_in_hse06_ev": 4.13}, {"from_charge": "+2", "to_charge": "+1", "above_valence_edge_in_hse06_ev": 5.1, "below_conduction_edge_in_hse06_ev": 0.63}, {"from_charge": "+1", "to_charge": "+2", "above_valence_edge_in_hse06_ev": 2.15, "below_conduction_edge_in_hse06_ev": 3.58}], "u_by_charge_in_hse06_ev": {"+2": -1.19}, "states_in_hse06": [{"charge": "+3", "unpaired_electrons": 0, "lowest_of_the_charges_tried_at_fermi_levels": "below 4.28 eV", "formation_energy_in_r2scan_ev": -7.96, "correction_included_in_hse06_ev": 1.41, "bonds_of_the_added_Al": "O at 1.75, O at 1.76, O at 1.79, O at 1.79 Å", "Al_atoms_that_moved_over_1.2_angstrom_and_may_have_moved_the_defect": 1, "unpaired_electrons_tried_in_either_method": [0], "starts": {"HSE06": 1, "r²SCAN": 8}, "largest_force_ev_per_angstrom": 0.013, "relaxed_positions_of_atoms_that_moved_over_0.15_angstrom": {"Al1": [2.53, 3.33, 4.33], "Al2": [7.46, 3.53, 4.07], "Al3": [3.97, 4.74, 6.27], "Al9": [9.59, 6.59, 6.18], "Al12": [9.64, 4.05, 1.21], "Al13": [10.23, 8.05, 8.78], "Al14": [7.62, 6.37, 1.32], "Al16": [0.75, 8.91, 3.83], "Al18": [6.69, 5.67, 5.76], "Al19": [2.57, 5.86, 8.94], "Al22": [8.51, 8.11, 3.68], "Al26": [2.11, 6.22, 4.35], "Al27": [3.76, 10.39, 6.33], "Al28": [9.48, 3.5, 5.69], "Hf29": [7.4, 8.63, 7.01], "Hf32": [9.73, 0.83, 7.15], "Hf34": [4.45, 7.67, 7.31], "Hf35": [7.37, 0.09, 10.02], "Hf41": [6.93, 3.01, 7.19], "Hf42": [6.51, 0.29, 5.24], "O43": [5.66, 7.07, 5.88], "O44": [8.03, 4.65, 1.43], "O47": [3.37, 5.96, 7.3], "O48": [9.73, 6.23, 8.84], "O53": [1.15, 7.43, 5.1], "O57": [7.93, 6.59, 6.88], "O58": [5.93, 0.33, 1.22], "O59": [9.07, 0.83, 9.2], "O61": [0.83, 9.9, 7.92], "O62": [9.23, 6.56, 4.39], "O63": [2.32, 3.83, 0.85], "O64": [0.1, 5.08, 1.91], "O65": [9.01, 2.84, 7.41], "O67": [7.48, 4.54, 8.77], "O68": [0.97, 1.02, 10.57], "O70": [9.57, 3.6, 10.27], "O72": [5.61, 4.46, 6.63], "O73": [1.89, 6.28, 10.64], "O74": [7.32, 7.62, 2.5], "O75": [0.35, 8.4, 10.46], "O77": [7.04, 2.37, 2.77], "O78": [8.09, 10.61, 6.88], "O79": [7.56, 2.03, 5.24], "O86": [7.77, 8.83, 5.09], "O87": [3.71, 5.56, 4.69], "O91": [0.02, 1.81, 5.65], "O92": [7.86, 4.32, 5.75], "O94": [3.98, 5.06, 9.96], "O95": [9.99, 8.43, 2.67], "O96": [8.42, 8.7, 8.94], "O98": [5.45, 9.66, 6.39], "O103": [2.93, 3.31, 6.09], "O106": [1.31, 4.67, 4.27], "O108": [7.64, 10.18, 3.13], "O111": [6.35, 4.95, 3.97], "O112": [9.26, 3.78, 3.84], "Al113": [10.18, 5.25, 3.61]}}, {"charge": "+2", "unpaired_electrons": 1, "carriers": "on or beside the defect", "formation_energy_in_r2scan_ev": -3.88, "correction_included_in_hse06_ev": 0.87, "bonds_of_the_added_Al": "O at 1.76, O at 1.80, O at 1.90, O at 1.97, Al at 2.86 Å", "Al_atoms_that_moved_over_1.2_angstrom_and_may_have_moved_the_defect": 1, "atoms_with_most_spin": [{"atom": "Al113", "spin": 0.35}, {"atom": "Al14", "spin": 0.2, "from_the_added_atom_angstrom": 2.9, "bonds": "O at 1.75, O at 1.79, O at 1.82, O at 1.85, Al at 2.86 Å"}], "other_minima": [{"uncorrected_energy_over_this_in_hse06_ev": -0.33, "unpaired_electrons": 1, "carriers": "some trapped elsewhere in the film"}], "unpaired_electrons_tried_in_either_method": [1], "starts": {"HSE06": 2, "r²SCAN": 13}, "largest_force_ev_per_angstrom": 0.025, "relaxed_positions_of_atoms_that_moved_over_0.15_angstrom": {"Al5": [4.59, 4.98, 3.2], "Al9": [9.94, 6.84, 5.75], "Al13": [10.3, 7.93, 8.72], "Al14": [7.67, 6.3, 1.65], "Al16": [0.46, 9.04, 3.57], "Al18": [6.73, 5.7, 5.35], "Al20": [3.2, 7.88, 2.47], "Al21": [9.67, 8.74, 0.46], "Al22": [8.05, 8.22, 4.0], "Al23": [1.21, 8.6, 6.61], "Al25": [1.98, 5.46, 1.21], "Al26": [1.97, 5.9, 4.53], "Hf29": [7.79, 8.56, 7.07], "Hf35": [7.47, 0.23, 9.73], "Hf37": [7.69, 6.65, 9.54], "Hf42": [6.28, 0.45, 5.57], "O43": [5.61, 7.04, 5.69], "O48": [9.6, 6.28, 8.91], "O53": [1.22, 7.0, 5.6], "O55": [3.94, 3.3, 3.29], "O57": [8.11, 6.89, 5.5], "O59": [9.22, 1.02, 9.17], "O60": [10.11, 5.18, 6.4], "O62": [9.84, 7.82, 4.06], "O66": [8.79, 10.23, 0.45], "O67": [7.37, 4.75, 8.79], "O74": [7.01, 7.46, 2.76], "O75": [0.43, 8.46, 10.21], "O76": [5.48, 1.81, 6.84], "O79": [7.88, 1.61, 5.86], "O83": [4.01, 6.13, 1.96], "O85": [1.8, 6.52, 2.83], "O86": [7.63, 9.36, 5.26], "O87": [3.66, 5.47, 4.63], "O90": [6.45, 7.5, 8.18], "O95": [10.57, 8.53, 1.92], "O102": [6.56, 5.95, 0.21], "O108": [7.83, 9.75, 2.88], "O109": [8.68, 7.27, 0.52], "O111": [6.28, 5.02, 3.64], "Al113": [10.34, 6.88, 2.49]}}, {"charge": "+1", "unpaired_electrons": 0, "carriers": "on or beside the defect", "lowest_of_the_charges_tried_at_fermi_levels": "above 4.28 eV", "formation_energy_in_r2scan_ev": -0.92, "correction_included_in_hse06_ev": 0.3, "bonds_of_the_added_Al": "O at 1.80, O at 1.86, O at 2.01, O at 2.10, Al at 2.62 Å", "Al_atoms_that_moved_over_1.2_angstrom_and_may_have_moved_the_defect": 1, "other_minima": [{"uncorrected_energy_over_this_in_hse06_ev": 0.47, "unpaired_electrons": 2, "carriers": "some trapped elsewhere in the film"}], "unpaired_electrons_tried_in_either_method": [0, 2], "starts": {"HSE06": 2, "r²SCAN": 31}, "largest_force_ev_per_angstrom": 0.034, "relaxed_positions_of_atoms_that_moved_over_0.15_angstrom": {"Al5": [4.58, 4.98, 3.21], "Al9": [9.93, 6.86, 5.73], "Al13": [10.3, 7.94, 8.74], "Al14": [7.78, 6.29, 1.75], "Al16": [0.43, 9.04, 3.59], "Al18": [6.73, 5.7, 5.35], "Al20": [3.16, 7.89, 2.48], "Al21": [9.69, 8.73, 0.51], "Al22": [8.03, 8.22, 3.99], "Al25": [1.99, 5.47, 1.22], "Al26": [1.94, 5.9, 4.52], "Hf29": [7.79, 8.56, 7.07], "Hf35": [7.5, 0.22, 9.74], "Hf37": [7.68, 6.67, 9.56], "Hf40": [10.21, 4.42, 8.37], "Hf42": [6.27, 0.46, 5.56], "O43": [5.57, 7.02, 5.7], "O48": [9.59, 6.29, 8.91], "O53": [1.22, 7.0, 5.61], "O55": [3.92, 3.3, 3.29], "O57": [8.09, 6.9, 5.54], "O59": [9.23, 1.04, 9.17], "O60": [10.11, 5.2, 6.4], "O62": [9.82, 7.96, 4.16], "O64": [0.29, 5.15, 1.5], "O65": [9.02, 3.05, 7.53], "O66": [8.81, 10.23, 0.47], "O67": [7.34, 4.77, 8.79], "O74": [6.95, 7.49, 2.76], "O75": [0.44, 8.45, 10.24], "O76": [5.48, 1.81, 6.85], "O79": [7.88, 1.62, 5.85], "O83": [4.02, 6.12, 1.97], "O85": [1.82, 6.52, 2.84], "O86": [7.56, 9.34, 5.25], "O87": [3.63, 5.45, 4.64], "O90": [6.45, 7.53, 8.18], "O95": [10.55, 8.47, 1.97], "O102": [6.59, 5.94, 0.26], "O108": [7.8, 9.78, 2.89], "O109": [8.65, 7.3, 0.5], "O111": [6.26, 5.01, 3.65], "Al113": [10.22, 6.8, 2.57]}}]}